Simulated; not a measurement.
{"formula": "Na2AgCuCl5", "space_group": "Cmc2_1", "property": "Bader charges", "method": {"name": "r²SCAN+U (U = 3 eV on Cu), with Bader's analysis of the density", "program": "our DFT code", "known_error": "In our tests on over 100 crystals, our DFT code's and VASP's mean charges of an element differed by 0.01 e in the median, and by about 0.3 e at most, in perchlorates, where our DFT code's match a calculation with all the electrons."}, "notes": ["Sites are numbered by element in the order of the structure's list, and are given only where an element's atoms differ by 0.05 e or more.", "A Bader charge is not an oxidation state: in a salt it's usually smaller, and in an alloy it also counts how the atoms share the space.", "Our own script averages the atoms' charges, and gives any maximum of the density on a bond between two like atoms of a non-metal or metalloid to those atoms.", "Electrons between the atoms, as in an electride, count as an atom's unless the density has a maximum there.", "The remaining notes are on the crystal's structure and ground state.", "r²SCAN+U can choose the wrong magnetic order, or give one to a crystal that really has none."], "caution": "The crystal's structure or ground state is in some doubt; see the notes after the results.", "structure": {"cell": {"a": 3.847, "b": 17.951, "c": 12.105}, "sites": [["Na", "4a", 0, 0.0776, 0], ["Na", "4a", 0, 0.1255, 0.3057], ["Ag", "4a", 0, 0.2165, 0.5857], ["Cu", "4a", 0, 0.4247, 0.2284], ["Cl", "4a", 0, 0.0488, 0.6324], ["Cl", "4a", 0, 0.2916, 0.9435], ["Cl", "4a", 0, 0.2998, 0.2357], ["Cl", "4a", 0, 0.3658, 0.6341], ["Cl", "4a", 0, 0.5017, 0.3747]], "relaxed_in": "r²SCAN+U (U = 3 eV on Cu)", "starting_structure": "a calculated one from the Alexandria database"}, "values": {"mean_charges_e": {"Na": 0.9, "Ag": 0.72, "Cu": 0.84, "Cl": -0.67}, "charges_of_unlike_sites_e": {"Cl1": -0.63, "Cl2": -0.63, "Cl3": -0.54, "Cl4": -0.82, "Cl5": -0.73}, "mean_basin_volumes_Å3": {"Na": 10.0, "Ag": 18.7, "Cu": 13.6, "Cl": 30.9}}, "ground_state": {"method": "r²SCAN+U", "program": "our DFT code", "energy_above_hull_meV_per_atom": 77, "magnetic_order": "ferromagnetic", "kind_of_order_is_decided_in_this_method": false}, "notes_on_the_results": {"notes": ["The remaining notes are on the crystal's structure and ground state.", "Started from a learned potential's guess instead, DFT relaxes the crystal into another form, with space group Cmc2_1 and 22.03 Å³ per atom, which is 29 meV per atom lower, and which the energy above the hull doesn't count.", "The magnetic order is undecided, since the lowest states are too close to rank with confidence.", "The crystal comes out as a metal with its U, which suits insulators: a U favours moments, and an order of charges or orbitals that would open a gap can be missed."]}, "run_times": {"this_property": ["Our DFT code, r²SCAN+U single point with Bader charges (18 atoms, 240 k-points, spin-polarised): 3.4 min on 16 vCPUs (Intel Xeon)."]}}